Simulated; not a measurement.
{"formula": "RbLuBeS3", "space_group": "Cmcm", "property": "band gap", "method": {"name": "HSE06, without phonons or spin–orbit coupling, but for the values that name the coupling", "program": "dft", "known_error": "In our tests on 150 semiconductors to which it gave 1 to 4 eV, HSE06 missed the measured gap by 0.3 eV on average, and was up to about 1 eV too narrow in ionic ones."}, "notes": ["Coordinates of k are in the reciprocal axes of the conventional cell."], "structure": {"cell": {"a": 3.814, "b": 14.69, "c": 10.199}, "sites": [["Rb", "4c", 0, 0.2611, 0.25], ["Lu", "4a", 0, 0, 0], ["Be", "4c", 0, 0.5403, 0.25], ["S", "4c", 0, 0.9509, 0.25], ["S", "8f", 0, 0.3855, 0.5759]], "relaxed_in": "r²SCAN", "starting_structure": "a calculated one from the Open Quantum Materials Database"}, "values": {"band_gap_eV": 3.61, "gap_type": "indirect", "valence_top_at": "Γ", "conduction_bottom_at": "zone-boundary point k = (0, 1, 0)", "least_direct_gap_eV": 3.68, "least_direct_gap_at": "zone-boundary point k = (0, 1, 0)", "band_gap_with_spin_orbit_eV": 3.6}, "ground_state": {"method": "r²SCAN", "program": "dft", "energy_above_hull_meV_per_atom": 19, "band_gap_eV": 3.02, "magnetic_order": "none"}, "notes_on_the_results": {"notes": ["The gap with spin–orbit coupling is HSE06's, less the 0.01 eV that the coupling takes from the gap in r²SCAN on this structure."]}, "run_times": {"this_property": ["HSE06 single point with band energies (12 atoms, 24 k-points, bands at 3 k-points): 11 s on 16 vCPUs (AMD EPYC).", "r²SCAN+SOC single point with band energies (12 atoms, 48 k-points, with a search for the band edges over many further k-points): 11 s on 16 vCPUs (Intel Xeon).", "Together these used 5.9 vCPU-minutes.", "Of these, the runs added for a study of the band edges with spin–orbit coupling (methods run: r²SCAN+SOC) used 2.9 vCPU-minutes.", "A calculation may also rest on runs that weren't added for it."]}}